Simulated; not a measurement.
{"formula": "Dy2O3", "space_group": "P-3m1", "property": "vacancy", "of": {"defect": "O vacancy", "site": ["O", "1a", 0, 0, 0], "charge": 0}, "method": {"name": "r²SCAN supercell, relaxed in a fixed cell", "program": "our DFT code", "known_error": "In 25 pure metals the vacancy's energy was 0.3 eV from the measured one on average and up to 1.1 eV off, and O's in twelve oxides 0.8 eV and up to 1.9; no alloy or metallic compound was checked, and of magnetic compounds only two oxides, whose O vacancies were 0.3 and 0.9 eV too high."}, "notes": ["It is in a supercell of 90 atoms that repeats every 11.0 Å.", "The 4f electrons of Dy are held in the core, so a vacancy's electrons or holes can't change their number here. If they do in the real crystal, the vacancy takes less energy.", "In the compound the chemical potential of O is at most its element's, and wherever it is lower, the vacancy costs less by as much.", "Only the neutral defect was calculated, though in a crystal with a gap a charged one may cost less.", "An element's sites are numbered in the order in which the structure lists them.", "The remaining notes are on the crystal's structure and ground state.", "Dy is calculated as trivalent, with its 4f electrons held in the core, so their moment and levels are left out. Its PAW file is pslibrary's, regenerated with an added f projector that was set by agreement with VASP.", "The gap in r²SCAN is usually too narrow, but the 4f levels that are left out, above all Pr's and Tb's, can really lie inside a wide gap, and make the real one narrower still."], "caution": "The crystal's structure or ground state is in some doubt; see the notes after the results.", "structure": {"cell": {"a": 3.656, "c": 5.808}, "sites": [["Dy", "2d", "1/3", "2/3", 0.2491], ["O", "1a", 0, 0, 0], ["O", "2d", "1/3", "2/3", 0.6459]], "relaxed_in": "r²SCAN", "starting_structure": "a calculated one from the Open Quantum Materials Database"}, "values": {"formation_energy_with_its_atom_put_in_its_element_eV": 6.74, "the_same_with_no_atom_moved_eV": 6.87, "element_as": "O₂ molecules", "change_of_net_moment_without_4f_moments_muB": 0.0}, "ground_state": {"method": "r²SCAN", "program": "our DFT code", "energy_above_hull_meV_per_atom": 44, "magnetic_order_without_4f_moments": "none"}, "notes_on_the_results": {"notes": ["Of the sites that DFT relaxed, the cheapest is O1.", "Relaxing moves the nearest atoms: 6 Dy by 0.05 Å outwards; 6 O by 0.01 Å inwards.", "The crystal's gap in r²SCAN is 4.71 eV, and the vacancy leaves 2.0 electrons in it, about 2.9 eV above the valence band.", "A learned potential (PET-OMat) gave DFT its first guesses. It also pushed the atoms around this vacancy to look for other minima, and the lowest that it reached in that way led DFT to the same energy as another starting structure. Also relaxed: O2, 0.27 eV higher (its largest move is Dy's 0.06 Å and its highest filled level lies about 3.1 eV above the valence band).", "The remaining notes are on the crystal's structure and ground state.", "The crystal lies 44 meV per atom above another structure of this formula, one from the Materials Project in space group Ia-3."]}, "run_times": {"this_property": ["The learned potential PET-OMat, relaxations of a supercell with a vacancy (89 atoms, 2 defect positions): 66 s on 16 vCPUs (AMD EPYC).", "Our DFT code, r²SCAN relaxation in a fixed cell, 4 runs (9 k-points): from 21 s (90 atoms, 4 steps) to 50 s (89 atoms, 11 steps) on 16 vCPUs (AMD EPYC), summing to 2.3 min.", "Our DFT code, r²SCAN single point, 9 runs (89 atoms): from 16 s (9 k-points) to 37 s (9 k-points, spin-polarised) on 16 vCPUs (AMD EPYC), summing to 4.1 min.", "Our DFT code, r²SCAN single point, 2 runs (5 atoms): 10 s (162 k-points) and 13 s (324 k-points) on 4 vCPUs (AMD EPYC).", "Together these used 2.0 vCPU-hours.", "Its runs, timed or not, include those on the perfect crystal, but not any shared ones behind its element's energy."]}}